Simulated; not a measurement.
{"subject": "A step of wet etching: the Si–Si bond of Si(SiH₃)₂(OH)–SiH₃, attacked in water by water, helped by ethylenediamine, with 3 further water molecules", "context": "The cluster is a free molecule that stands for one site of silicon, with no lattice to hold it. The etchant is met in amine etchants and strippers. Clusters and etchants are crossed systematically, so this needn't be a workable etch, and one step's rate isn't a film's etch rate.", "cluster_smiles": "O[Si:1]([SiH3])([SiH3])[SiH3:2]", "etchant_smiles": "[OH2:3].NCCN", "numbered_atoms": "1 is the centre, 2 leaves it, and 3 or an atom like it attacks. Protons on N, O, S and halogens are free to move, so the names are of the starting forms.", "total_charge": 0, "method": {"search": "A learned potential (OrbMol-v2), with a correction for the solvent that we fitted to DFT, searched at random for the complexes, intermediates and saddles, with protons passing directly or by way of the other molecules. It kept only paths on which the named etchant breaks the named bond, though a water may bind the centre too, and which leave the cluster's other bonds whole. So an attack by another of the molecules, on another bond or on a capping group may be faster. Most of that search ran on a quicker network that we taught to copy the potential, which then refined the lowest. All structures are closed shells, so no path by way of radicals, or of the solid's own electrons and holes, was searched.", "structures_and_vibrations": "B3LYP-D4 in PySCF, in a C-PCM continuum of water with SMD's radii (but at least 2 Å for metals), then converged the lowest candidates, followed each saddle downhill to both its ends by relaxations in short steps, and gave the vibrations, by differences of its forces. Its basis is def2-SVP on H to F, and def2-TZVP on heavier atoms without the main groups' f functions, with diffuse functions on N, chalcogens and halogens. Every structure, vibration and energy here is from DFT or beyond. ", "energies": "Final energies are single points by PySCF, in the def2-TZVPD basis with density fitting, in SMD's continuum of water at 25 °C, with SMD18's radii for Br and I and at least 2 Å for each metal. Elements past Kr have def2's scalar-relativistic core potentials, and there is no other relativity, no spin–orbit coupling and no counterpoise correction. The second continuum is C-PCM, with 1.2 times the van der Waals radii (1.32 Å for H, and at least 2.4 Å for metals) and no surface tensions. The values in a vacuum are on the same structures. There most ions with two or more negative charges don't bind their last electrons, which only the basis holds in. CCSD(T) is a composite estimate of its basis limit in a vacuum, with ωB97M-V's solvation energy added: Hartree–Fock in quadruple zeta, MP2's correlation extrapolated from triple and quadruple zeta (both by PySCF), and Psi4's DLPNO-CCSD(T) less its local MP2 in triple zeta, with its normal cut-offs, but for a tight one on pairs and looser ones on triples. The bases are jun-cc-pV(n+d)Z for H, B to F and Al to Cl, cc-pwCVnZ for the d block, and aug-cc-pwCVnZ less its highest diffuse shell for the heavier p block, with core potentials from Cu on. The d block's outer cores and the heavier p block's d shells are correlated, and other cores are frozen. On 14 small reactions of ours, the local approximation was 0.014 eV (0.6% of their mean size) from canonical CCSD(T) on average, and at most 0.04 eV (3%), and bound every complex a little too weakly.", "charges_and_bond_orders": "Charges, Wiberg's bond orders (both in intrinsic atomic orbitals) and frontier levels are ωB97M-V's in SMD. Atoms are numbered by their lines in that point's own structure, and angles are in degrees.", "free_energies": "A free energy adds to each method's energy the zero-point and thermal terms of a rigid rotor and harmonic oscillator, with Grimme's free-rotor entropy for soft modes, at 1 mol/L. Each state is the lowest arrangement that was found for it, with no symmetry number or entropy of conformers, so values are for one bond. Changes of conformer and of hydrogen bonds, the moves of protons away from an intermediate's centre or within the reactants' and products' complexes, and a metal's uptake of water are all taken to be fast.", "barriers_and_rates": "The barrier is the largest rise in free energy along the path, from the separate reactants, their complex, or any intermediate that is reached before that rise's top. B3LYP-D4, with estimated thermal terms, judges which minima off the path are so reached. But where such a minimum seemed deep enough to raise the barrier, and its way in lay within about 30 kJ/mol of that top, ωB97M-V at 25 °C settles it for all methods. Every method's barrier is along the path that is lowest by ωB97M-V, which needn't be its own lowest. Rates are Eyring's, with no tunnelling or recrossing. The continuum is that of pure water at 25 °C at every temperature, which is a rough stand-in for a hot or concentrated bath, and its own entropy is counted in the energy. Bringing molecules together costs a gas's entropy here, so a barrier from the separate reactants probably grows too fast with temperature, by roughly 15 kJ/mol in 100 K, and these rates give no reliable activation energy."}, "known_errors": "These calculations missed their check against measurements, in every method. On 31 measured rates of molecules in water, ωB97M-V's barriers are 13 kJ/mol (17%) off on average, which is over a hundredfold in rate. It orders 49 of 53 clearly different pairs of molecules' rates rightly, but its differences are about as far off as the measured ones are large. Against 19 etch rates of Si, Ge and their compounds, each taken as one site's barrier, it's 27 kJ/mol (30%) off, and orders only 16 of 21 clear pairs rightly, so it doesn't predict selectivities. Its 22 activation energies are 30 kJ/mol (51%) too low on average. No molecule tested an oxidation, fluoride's attack on Si, or any bond of Si or Ge but Si–O, and nothing tested HfO₂, ZrO₂, a low-k film or any III–V compound but AlN. For Si–Si and Si–H bonds, ωB97M-V's barriers are 4 kJ/mol (5%) off on average against five etch rates of silicon, in baths with no oxidant. Water's own path also runs in such a bath, so a barrier above water's doesn't mean that this etchant slows the step. In our own tests, three new searches in place of the one, with an earlier and less thorough way of following them up, moved 102 barriers by 4 kJ/mol (6%) on average, 13 of them by over 10, and by at most 26. Converging and vibrating the structures again in a triple-zeta basis on every atom moved 21 smaller cases' barriers by 1.2 kJ/mol (1.4%) on average, and by at most 4. The forces leave out the grid's response. Adding it, on a finer grid, moved 34 structures' free energies by 0.3 kJ/mol on average (0.4% of a typical barrier), and by at most 3.", "separate_reactants": {"about": "The zero of every level is the cluster alone at 1 mol/L, and the etchant together with its waters at 1 mol/L, each in the continuum.", "cluster": {"centre": "Si2", "centre's_charge": 0.52, "centre's_neighbours": [{"atoms": "Si2–Si5", "group": "SiH₃, which leaves", "length_ang": 2.355, "bond_order": 0.95, "charge": 0.36}, {"atoms": "Si2–O1", "group": "OH", "length_ang": 1.682, "bond_order": 0.74, "charge": -0.9, "hydrogen_bonds_accepted": 0, "angle_from_the_leaving_atom": 111}, {"atoms": "Si2–Si3", "group": "SiH₃", "length_ang": 2.348, "bond_order": 0.97, "charge": 0.39, "angle_from_the_leaving_atom": 110}, {"atoms": "Si2–Si4", "group": "SiH₃", "length_ang": 2.355, "bond_order": 0.95, "charge": 0.36, "angle_from_the_leaving_atom": 109}], "highest_filled_eV": -9.275, "lowest_empty_eV": 0.667}, "etchant_with_its_waters": {"molecules": "C₂H₈N₂ + 4 H₂O", "highest_filled_eV": -9.673}}, "mechanism": "associative: the centre takes a new group, and the bond breaks afterwards", "lowest_path_found": [{"point": "the reactants' complex", "molecules": "Si₄H₉O⁻ + C₂H₉N₂⁺ + 4 H₂O", "free_energy_at_25_C_kJ_per_mol": {"ωB97M-V": 5.5, "PBE0-D3(BJ)": -5.1, "r²SCAN-D4": -6.2, "LC-ωPBE-D3(BJ)": 1.8, "ωB97M-V in C-PCM": 4.9}, "energy_without_thermal_terms_by_ωB97M-V_kJ_per_mol": -58.4, "centre": "Si2", "centre's_charge": 0.56, "centre's_neighbours": [{"atoms": "Si2–Si5", "group": "SiH₃, which leaves", "length_ang": 2.36, "bond_order": 0.94, "charge": 0.32}, {"atoms": "Si2–O1", "group": "O", "length_ang": 1.625, "bond_order": 0.87, "charge": -1.01, "hydrogen_bonds_accepted": 3, "angle_from_the_leaving_atom": 111}, {"atoms": "Si2–Si3", "group": "SiH₃", "length_ang": 2.358, "bond_order": 0.94, "charge": 0.33, "angle_from_the_leaving_atom": 108}, {"atoms": "Si2–Si4", "group": "SiH₃", "length_ang": 2.361, "bond_order": 0.93, "charge": 0.32, "angle_from_the_leaving_atom": 106}]}, {"point": "saddle 1", "what": "Between the two ends of its descents, Si2–O13 forms and H38 moves from O13 to N7.", "unstable_mode_per_cm": "682i", "that_mode_mostly_changes": ["O13–H38", "N7–H38"], "free_energy_at_25_C_kJ_per_mol": {"ωB97M-V": 40.5, "PBE0-D3(BJ)": 40.1, "r²SCAN-D4": 36.4, "LC-ωPBE-D3(BJ)": 39.2, "ωB97M-V in C-PCM": 42.0}, "energy_without_thermal_terms_by_ωB97M-V_kJ_per_mol": -15.1, "centre": "Si2", "centre's_charge": 0.52, "centre's_neighbours": [{"atoms": "Si2–Si5", "group": "SiH₃, which leaves", "length_ang": 2.348, "bond_order": 0.96, "charge": 0.37}, {"atoms": "Si2–O1", "group": "OH", "length_ang": 1.709, "bond_order": 0.67, "charge": -0.93, "hydrogen_bonds_accepted": 0, "angle_from_the_leaving_atom": 108}, {"atoms": "Si2–Si3", "group": "SiH₃", "length_ang": 2.34, "bond_order": 0.97, "charge": 0.39, "angle_from_the_leaving_atom": 113}, {"atoms": "Si2–Si4", "group": "SiH₃", "length_ang": 2.35, "bond_order": 0.95, "charge": 0.37, "angle_from_the_leaving_atom": 112}, {"atoms": "Si2–O13", "group": "OH", "length_ang": 2.665, "bond_order": 0.1, "charge": -0.84, "hydrogen_bonds_accepted": 2, "angle_from_the_leaving_atom": 74}], "other_changing_bonds": [{"atoms": "N7–H38", "length_ang": 1.229, "bond_order": 0.5}, {"atoms": "O13–H38", "length_ang": 1.284, "bond_order": 0.37}]}, {"point": "intermediate 1", "what": "an adduct", "molecules": "Si₄H₁₁O₂⁻ + C₂H₉N₂⁺ + 3 H₂O", "free_energy_at_25_C_kJ_per_mol": {"ωB97M-V": 29.7, "PBE0-D3(BJ)": 28.9, "r²SCAN-D4": 25.3, "LC-ωPBE-D3(BJ)": 34.6, "ωB97M-V in C-PCM": 27.7}, "energy_without_thermal_terms_by_ωB97M-V_kJ_per_mol": -38.0, "centre": "Si2", "centre's_charge": 0.77, "centre's_neighbours": [{"atoms": "Si2–Si5", "group": "SiH₃, which leaves", "length_ang": 2.357, "bond_order": 0.91, "charge": 0.28}, {"atoms": "Si2–O1", "group": "OH", "length_ang": 1.696, "bond_order": 0.68, "charge": -0.9, "hydrogen_bonds_accepted": 1, "angle_from_the_leaving_atom": 122}, {"atoms": "Si2–Si3", "group": "SiH₃", "length_ang": 2.359, "bond_order": 0.91, "charge": 0.29, "angle_from_the_leaving_atom": 114}, {"atoms": "Si2–Si4", "group": "SiH₃", "length_ang": 2.519, "bond_order": 0.73, "charge": 0.14, "angle_from_the_leaving_atom": 89}, {"atoms": "Si2–O13", "group": "OH", "length_ang": 1.849, "bond_order": 0.43, "charge": -0.87, "hydrogen_bonds_accepted": 2, "angle_from_the_leaving_atom": 96}]}, {"point": "saddle 2", "what": "Between the two ends of its descents, Si2–Si5 breaks and H27 moves from O6 to N7.", "unstable_mode_per_cm": "916i", "that_mode_mostly_changes": ["N7–H27", "O6–H27"], "free_energy_at_25_C_kJ_per_mol": {"ωB97M-V": 44.7, "PBE0-D3(BJ)": 38.9, "r²SCAN-D4": 31.3, "LC-ωPBE-D3(BJ)": 47.1, "ωB97M-V in C-PCM": 49.0}, "energy_without_thermal_terms_by_ωB97M-V_kJ_per_mol": -14.7, "centre": "Si2", "centre's_charge": 0.81, "centre's_neighbours": [{"atoms": "Si2–Si5", "group": "SiH₃, which leaves", "length_ang": 2.612, "bond_order": 0.63, "charge": 0.06}, {"atoms": "Si2–O1", "group": "OH", "length_ang": 1.828, "bond_order": 0.45, "charge": -0.87, "hydrogen_bonds_accepted": 2, "angle_from_the_leaving_atom": 174}, {"atoms": "Si2–Si3", "group": "SiH₃", "length_ang": 2.35, "bond_order": 0.92, "charge": 0.29, "angle_from_the_leaving_atom": 85}, {"atoms": "Si2–Si4", "group": "SiH₃", "length_ang": 2.346, "bond_order": 0.92, "charge": 0.29, "angle_from_the_leaving_atom": 86}, {"atoms": "Si2–O6", "group": "OH", "length_ang": 1.673, "bond_order": 0.72, "charge": -0.94, "hydrogen_bonds_accepted": 2, "angle_from_the_leaving_atom": 84}], "other_changing_bonds": [{"atoms": "O6–H27", "length_ang": 1.207, "bond_order": 0.43}, {"atoms": "N7–H27", "length_ang": 1.298, "bond_order": 0.43}]}, {"point": "intermediate 2", "what": "an intermediate with the bond broken and a new group on the centre", "molecules": "Si₃H₇O₂⁻ + C₂H₁₀N₂²⁺ + SiH₃⁻ + 3 H₂O", "free_energy_at_25_C_kJ_per_mol": {"ωB97M-V": 22.5, "PBE0-D3(BJ)": 19.9, "r²SCAN-D4": 16.3, "LC-ωPBE-D3(BJ)": 34.1, "ωB97M-V in C-PCM": 23.8}, "energy_without_thermal_terms_by_ωB97M-V_kJ_per_mol": -40.6, "centre": "Si2", "centre's_charge": 1.06, "centre's_neighbours": [{"atoms": "Si2–Si5", "group": "SiH₃, which leaves", "length_ang": 4.103, "bond_order": 0, "charge": -0.27}, {"atoms": "Si2–O1", "group": "OH", "length_ang": 1.678, "bond_order": 0.72, "charge": -0.9, "hydrogen_bonds_accepted": 1, "angle_from_the_leaving_atom": 50}, {"atoms": "Si2–Si3", "group": "SiH₃", "length_ang": 2.358, "bond_order": 0.92, "charge": 0.31, "angle_from_the_leaving_atom": 149}, {"atoms": "Si2–Si4", "group": "SiH₃", "length_ang": 2.366, "bond_order": 0.9, "charge": 0.27, "angle_from_the_leaving_atom": 71}, {"atoms": "Si2–O6", "group": "O", "length_ang": 1.615, "bond_order": 0.88, "charge": -1.03, "hydrogen_bonds_accepted": 3, "angle_from_the_leaving_atom": 96}]}, {"point": "saddle 3", "what": "Between the two ends of its descents, H25 moves from O6 to Si5.", "unstable_mode_per_cm": "1122i", "that_mode_mostly_changes": ["O6–H25", "Si5–H25"], "free_energy_at_25_C_kJ_per_mol": {"ωB97M-V": 34.0, "PBE0-D3(BJ)": 25.7, "r²SCAN-D4": 13.8, "LC-ωPBE-D3(BJ)": 39.7, "ωB97M-V in C-PCM": 38.0}, "energy_without_thermal_terms_by_ωB97M-V_kJ_per_mol": -19.3, "centre": "Si2", "centre's_charge": 1.07, "centre's_neighbours": [{"atoms": "Si2–Si5", "group": "SiH₃, which leaves", "length_ang": 3.965, "bond_order": 0, "charge": 0.0}, {"atoms": "Si2–O1", "group": "O", "length_ang": 1.626, "bond_order": 0.84, "charge": -1.04, "hydrogen_bonds_accepted": 3, "angle_from_the_leaving_atom": 98}, {"atoms": "Si2–Si3", "group": "SiH₃", "length_ang": 2.377, "bond_order": 0.88, "charge": 0.24, "angle_from_the_leaving_atom": 73}, {"atoms": "Si2–Si4", "group": "SiH₃", "length_ang": 2.363, "bond_order": 0.9, "charge": 0.29, "angle_from_the_leaving_atom": 149}, {"atoms": "Si2–O6", "group": "OH", "length_ang": 1.644, "bond_order": 0.82, "charge": -0.98, "hydrogen_bonds_accepted": 1, "angle_from_the_leaving_atom": 47}], "other_changing_bonds": [{"atoms": "Si5–H25", "length_ang": 1.837, "bond_order": 0.55}, {"atoms": "O6–H25", "length_ang": 1.25, "bond_order": 0.38}]}, {"point": "the products' complex", "molecules": "Si₃H₇O₂⁻ + C₂H₉N₂⁺ + SiH₄ + 3 H₂O", "free_energy_at_25_C_kJ_per_mol": {"ωB97M-V": -82.2, "PBE0-D3(BJ)": -67.4, "r²SCAN-D4": -81.3, "LC-ωPBE-D3(BJ)": -74.3, "ωB97M-V in C-PCM": -78.0}, "energy_without_thermal_terms_by_ωB97M-V_kJ_per_mol": -134.2, "centre": "Si2", "centre's_charge": 1.09, "centre's_neighbours": [{"atoms": "Si2–Si5", "group": "SiH₄, which leaves", "length_ang": 4.569, "bond_order": 0, "charge": 0.56}, {"atoms": "Si2–O1", "group": "O", "length_ang": 1.611, "bond_order": 0.89, "charge": -1.03, "hydrogen_bonds_accepted": 3}, {"atoms": "Si2–Si3", "group": "SiH₃", "length_ang": 2.367, "bond_order": 0.91, "charge": 0.29}, {"atoms": "Si2–Si4", "group": "SiH₃", "length_ang": 2.373, "bond_order": 0.88, "charge": 0.25}, {"atoms": "Si2–O6", "group": "OH", "length_ang": 1.667, "bond_order": 0.74, "charge": -0.96, "hydrogen_bonds_accepted": 0}]}], "barrier": {"at_25_C_kJ_per_mol": {"ωB97M-V": 44.7, "PBE0-D3(BJ)": 45.1, "r²SCAN-D4": 42.6, "LC-ωPBE-D3(BJ)": 47.1, "ωB97M-V in C-PCM": 49.0}, "range_over_the_methods_kJ_per_mol": 6.4, "that_range_as_percent_of_ωB97M-V's_barrier": 14, "by_ωB97M-V_it_runs": "from the separate reactants to saddle 2", "its_parts_by_ωB97M-V_kJ_per_mol": {"energy_in_a_vacuum": 51.9, "the_continuum": -66.6, "zero_point_energy": 2.9, "thermal_enthalpy": -1.4, "minus_T_times_entropy": 57.8}, "the_same_rise_by_the_structures'_B3LYP-D4_kJ_per_mol": 51.5}, "rates": [{"celsius": 25, "barrier_by_ωB97M-V_kJ_per_mol": 44.7, "log10_of_the_rate_per_second_with_1_mol_per_L_of_etchant": {"ωB97M-V": 5.0, "PBE0-D3(BJ)": 4.9, "r²SCAN-D4": 5.3, "LC-ωPBE-D3(BJ)": 4.5, "ωB97M-V in C-PCM": 4.2}, "log10_of_the_dilute_rate_constant_from_the_separate_reactants_by_ωB97M-V_L_per_mol_s": 5.0}, {"celsius": 80, "barrier_by_ωB97M-V_kJ_per_mol": 55.6, "log10_of_the_rate_per_second_with_1_mol_per_L_of_etchant": {"ωB97M-V": 4.6, "PBE0-D3(BJ)": 5.4, "r²SCAN-D4": 5.9, "LC-ωPBE-D3(BJ)": 4.3, "ωB97M-V in C-PCM": 4.0}}], "net_reaction": {"about": "That bond's reaction with the neutral reagent, between separate molecules in the continuum with no explicit water, each at 1 mol/L but for water, which is pure. Against eight measured equilibria, ωB97M-V's net reactions are 28 kJ/mol (109%) too favourable for the four in which HF replaces a borate's OH, and 6 (47%) off on average for the rest.", "smiles": "O + O[Si]([SiH3])([SiH3])[SiH3] >> O[Si](O)([SiH3])[SiH3] + [SiH4]", "free_energy_at_25_C_kJ_per_mol": {"ωB97M-V": -99.7, "PBE0-D3(BJ)": -76.8, "r²SCAN-D4": -91.1, "LC-ωPBE-D3(BJ)": -84.8, "CCSD(T)": -93.1, "ωB97M-V in C-PCM": -104.0}, "energy_without_thermal_terms_by_ωB97M-V_kJ_per_mol": -84.3}, "other_saddles_or_held_points": {"about": "These are the structures' own B3LYP-D4 energies, with no thermal terms, above the reactants' complex. None is on the paths above.", "list": [{"between": ["intermediate 2", "an intermediate with the bond broken and a new group on the centre"], "is_a_saddle": true, "energy_kJ_per_mol": 41.5, "changing_bonds_ang": ["O–H 1.19", "N–H 1.32"]}]}, "starts_in_the_search": 10731, "series": ["Si–SiH₃, with OH or SiH₃ on the centre, in which what changes is the number of SiH₃ groups on the centre", "Si(OH)–SiH₃, with SiH₃ or GeH₃ on the centre, in which what changes is the number of GeH₃ groups on the centre", "M(OH) with three M′H₃ groups, one of which leaves, in which what changes is the elements M and M′", "Si(SiH₃)(OH)R–SiH₃, in which what changes is the group R on the centre", "Si(SiH₃)₂(OH)–SiH₃ with each etchant"], "structures_ang": {"the separate cluster": ["O 1.769 0.957 -0.796", "Si 0.400 0.199 -0.180", "Si 0.738 -2.098 -0.523", "Si 0.139 0.630 2.121", "Si -1.545 0.896 -1.312", "H 1.812 1.925 -0.749", "H 1.955 -2.570 0.191", "H -0.440 -2.839 0.001", "H 0.890 -2.403 -1.970", "H 1.317 0.153 2.893", "H -0.026 2.088 2.373", "H -1.073 -0.075 2.619", "H -1.761 2.358 -1.143", "H -2.724 0.178 -0.758", "H -1.449 0.602 -2.767"], "the reactants' complex": ["O -0.378 -0.280 -0.857", "Si -2.001 -0.286 -0.789", "Si -2.981 -0.119 -2.928", "Si -2.846 1.506 0.495", "Si -2.817 -2.259 0.217", "O 1.096 -1.853 -2.378", "N 2.395 1.544 2.137", "C 0.950 1.280 2.204", "C 0.641 -0.189 2.454", "N 1.003 -1.046 1.292", "O 0.999 1.889 -1.458", "O 3.063 0.118 -2.057", "O 3.750 -0.344 0.618", "H 0.595 2.289 -2.243", "H -2.567 -1.247 -3.810", "H -2.580 1.144 -3.611", "H -4.469 -0.134 -2.846", "H -4.336 1.526 0.470", "H -2.370 2.822 -0.016", "H -2.424 1.409 1.921", "H -2.454 -3.473 -0.567", "H -2.242 -2.431 1.582", "H -4.300 -2.236 0.352", "H 1.247 -2.668 -1.877", "H 0.479 -1.304 -1.806", "H 2.806 1.473 3.071", "H 2.558 2.505 1.830", "H 0.496 1.594 1.252", "H 0.452 1.858 3.002", "H 1.181 -0.560 3.337", "H -0.436 -0.316 2.630", "H 0.451 -0.752 0.418", "H 0.788 -2.030 1.484", "H 3.570 -0.162 -0.334", "H 0.419 1.098 -1.238", "H 2.478 -0.657 -2.223", "H 2.417 0.847 -1.905", "H 2.016 -0.984 1.063", "H 3.349 0.427 1.114"], "saddle 1": ["O 1.036 -4.123 -2.350", "Si 0.390 -2.698 -1.663", "Si 1.669 -1.030 -2.693", "Si 0.718 -2.833 0.660", "Si -1.886 -2.597 -2.228", "O 0.828 0.531 3.604", "N 1.177 1.062 0.515", "C 1.301 2.389 -0.127", "C -0.025 3.129 -0.228", "N -0.569 3.486 1.090", "O -2.485 -0.456 1.076", "O -1.547 1.517 2.773", "O -0.502 -0.396 -0.658", "H 0.651 -4.963 -2.056", "H 2.539 -0.323 -1.716", "H 2.571 -1.613 -3.730", "H 0.820 -0.016 -3.372", "H 1.640 -1.780 1.162", "H -0.555 -2.727 1.421", "H 1.330 -4.147 1.018", "H -2.255 -3.730 -3.129", "H -2.766 -2.698 -1.033", "H -2.234 -1.343 -2.950", "H 1.206 1.174 4.221", "H -0.074 0.888 3.385", "H 0.944 1.135 1.512", "H 2.073 0.570 0.474", "H 1.694 2.229 -1.142", "H 2.036 3.000 0.423", "H 0.146 4.017 -0.862", "H -0.763 2.498 -0.749", "H -1.183 2.209 2.142", "H 0.092 4.087 1.589", "H -1.735 -0.475 0.399", "H -2.457 -1.327 1.499", "H -1.912 0.807 2.191", "H -1.415 4.046 0.969", "H 0.349 0.353 -0.055", "H -0.850 0.146 -1.380"], "intermediate 1": ["O -1.004 -0.315 0.743", "Si -0.980 -1.122 -0.749", "Si -1.152 -3.464 -0.968", "Si -3.494 -1.022 -0.621", "Si -1.089 0.031 -2.802", "O -1.913 2.216 0.846", "N 2.070 1.311 -0.321", "C 2.803 1.458 0.966", "C 1.874 1.500 2.167", "N 1.123 0.251 2.339", "O 1.892 -2.728 1.323", "O 0.086 3.298 -0.646", "O 0.866 -1.136 -0.643", "H 2.065 -3.577 0.890", "H 0.073 -4.198 -1.415", "H -1.534 -4.078 0.340", "H -2.237 -3.830 -1.926", "H -4.282 -1.495 -1.811", "H -4.053 0.353 -0.369", "H -4.076 -1.827 0.511", "H -1.956 -0.722 -3.755", "H 0.203 0.284 -3.514", "H -1.727 1.371 -2.635", "H -2.786 2.251 0.427", "H -1.650 1.257 0.807", "H 1.344 2.058 -0.438", "H 1.600 0.368 -0.412", "H 3.509 0.618 1.044", "H 3.382 2.391 0.918", "H 2.501 1.739 3.045", "H 1.155 2.327 2.051", "H 0.583 0.296 3.205", "H 1.765 -0.538 2.447", "H 2.717 1.393 -1.113", "H 1.523 -2.151 0.606", "H 0.345 4.130 -0.223", "H -0.679 2.964 -0.109", "H -0.135 -0.149 1.234", "H 1.269 -1.511 -1.441"], "saddle 2": ["O 0.696 1.931 0.331", "Si 1.375 0.350 -0.286", "Si 2.701 1.285 -1.987", "Si 2.546 -0.273 1.649", "Si 2.111 -1.954 -1.274", "O -0.168 -0.235 -0.559", "N -2.258 0.535 0.566", "C -2.983 -0.671 1.017", "C -2.062 -1.664 1.713", "N -1.151 -2.349 0.750", "O -1.121 0.395 -2.993", "O -0.973 2.941 -1.656", "O -0.682 1.967 2.661", "H 1.395 2.585 0.483", "H 2.154 0.940 -3.334", "H 2.870 2.774 -1.996", "H 4.077 0.709 -1.932", "H 2.662 0.738 2.749", "H 3.941 -0.679 1.306", "H 1.903 -1.469 2.277", "H 3.542 -2.425 -1.394", "H 1.466 -3.119 -0.558", "H 1.602 -2.154 -2.682", "H -1.986 1.116 1.371", "H -1.672 -2.961 0.110", "H -2.852 1.109 -0.037", "H -1.153 0.238 -0.047", "H -3.784 -0.399 1.721", "H -3.456 -1.144 0.143", "H -2.656 -2.434 2.222", "H -1.429 -1.161 2.458", "H -0.626 -1.629 0.161", "H -0.462 -2.933 1.238", "H -0.731 0.062 -2.141", "H -0.405 0.318 -3.641", "H -1.081 2.144 -2.217", "H -0.392 2.628 -0.922", "H -0.822 2.895 2.897", "H -0.137 1.992 1.829"], "intermediate 2": ["O 1.421 1.864 0.283", "Si 0.865 1.276 -1.187", "Si 2.746 1.422 -2.601", "Si -0.903 2.659 -1.938", "Si -1.203 2.707 2.055", "O 0.329 -0.243 -1.074", "N 1.498 -1.963 0.615", "C 0.403 -2.528 1.449", "C -0.518 -1.451 1.999", "N -1.374 -0.846 0.946", "O -2.860 -2.671 -0.660", "O -1.444 -1.419 -2.628", "O 2.960 0.165 1.800", "H 0.667 2.166 0.903", "H 3.889 0.626 -2.064", "H 2.443 0.891 -3.961", "H 3.223 2.824 -2.772", "H -0.656 4.111 -1.715", "H -2.196 2.312 -1.283", "H -1.109 2.480 -3.407", "H -1.232 2.977 3.557", "H -2.093 3.871 1.633", "H -2.305 1.640 2.052", "H 2.083 -2.708 0.222", "H -1.906 -0.048 1.323", "H 2.111 -1.321 1.167", "H 1.114 -1.363 -0.182", "H 0.858 -3.067 2.291", "H -0.154 -3.251 0.837", "H 0.058 -0.644 2.471", "H -1.173 -1.898 2.759", "H -0.783 -0.490 0.137", "H -2.041 -1.535 0.534", "H -2.402 -2.273 -1.445", "H -3.803 -2.498 -0.800", "H -0.729 -0.959 -2.091", "H -0.972 -1.988 -3.253", "H 2.759 0.341 2.732", "H 2.430 0.831 1.294"], "saddle 3": ["O -0.174 -0.018 1.171", "Si -1.611 -0.555 0.631", "Si -2.759 1.308 -0.295", "Si -2.878 -1.427 2.424", "Si -0.812 -0.508 -3.253", "O -1.488 -1.737 -0.505", "N 1.916 -1.572 0.553", "C 2.508 -0.938 -0.656", "C 2.730 0.556 -0.477", "N 1.453 1.316 -0.511", "O 1.462 3.744 0.971", "O 0.262 -3.732 -0.205", "O -0.034 2.180 2.646", "H 2.605 -1.660 1.308", "H -4.000 0.947 -1.042", "H -1.904 2.095 -1.234", "H -3.179 2.263 0.775", "H -2.219 -2.617 3.041", "H -4.242 -1.862 2.003", "H -3.069 -0.432 3.520", "H 0.146 0.664 -3.149", "H -0.110 -1.353 -4.294", "H -1.924 0.108 -4.071", "H 1.537 -2.516 0.323", "H -1.230 -1.280 -1.639", "H 0.411 -4.115 -1.082", "H 1.079 -1.007 0.915", "H 1.828 -1.132 -1.497", "H 3.466 -1.428 -0.870", "H 3.376 0.927 -1.284", "H 3.223 0.767 0.483", "H 1.053 1.332 -1.458", "H 1.573 2.296 -0.177", "H 0.871 3.268 1.612", "H 0.919 4.460 0.610", "H -0.439 -3.029 -0.342", "H 0.730 0.868 0.138", "H -0.939 2.493 2.794", "H -0.135 1.329 2.121"], "the products' complex": ["O -0.606 -0.470 0.600", "Si -1.771 -0.409 -0.512", "Si -3.496 1.135 -0.017", "Si -2.713 -2.569 -0.794", "Si -0.388 3.673 1.004", "O -1.171 0.073 -1.990", "N 1.793 0.438 -0.227", "C 2.688 -0.575 -0.845", "C 2.378 -0.837 -2.309", "N 1.042 -1.411 -2.524", "O -0.141 0.408 3.018", "O 2.401 1.218 2.450", "O 0.511 -2.820 1.169", "H 1.686 1.262 -0.829", "H -3.931 1.027 1.405", "H -4.702 0.887 -0.860", "H -3.091 2.551 -0.249", "H -3.155 -3.174 0.497", "H -1.734 -3.517 -1.403", "H -3.908 -2.555 -1.689", "H 0.880 4.056 1.676", "H -0.093 2.737 -0.105", "H -1.040 4.889 0.458", "H 2.166 0.771 0.689", "H -1.290 3.026 1.983", "H 1.487 0.961 2.739", "H 0.821 0.062 0.003", "H 2.599 -1.495 -0.248", "H 3.720 -0.210 -0.759", "H 3.180 -1.495 -2.690", "H 2.444 0.109 -2.872", "H -0.332 -0.445 -2.237", "H 0.950 -2.291 -2.008", "H -0.142 -0.377 3.586", "H -0.387 0.070 2.101", "H 2.444 2.178 2.575", "H 0.934 -1.655 -3.511", "H -0.102 -3.273 1.766", "H 0.067 -1.949 0.961"]}, "run_times": ["search by a learned potential (OrbMol-v2) plus a model of solvation (39 atoms): 1,095 s on 32 vCPUs (AMD EPYC).", "convergence of saddles, with the descents to their ends, by B3LYP-D4 in C-PCM water, in PySCF, 6 runs (39 atoms): 630 to 1,778 s each on 16 vCPUs (AMD EPYC, Intel Xeon).", "relaxation of the lowest candidates by B3LYP-D4 in C-PCM water, in PySCF, 4 runs (39 atoms): 682 to 1,221 s each on 16 vCPUs (AMD EPYC, Intel Xeon).", "vibrations by B3LYP-D4 in C-PCM water, in PySCF, 7 runs (39 atoms): 1,391 to 1,769 s each on 32 vCPUs (AMD EPYC, Intel Xeon).", "def2-TZVPD single points in PySCF, in four functionals in SMD water, and in ωB97M-V also in C-PCM and a vacuum, 9 runs (39 atoms): 937 to 1,290 s each on 8 vCPUs (AMD EPYC, Intel Xeon).", "search by a learned potential (OrbMol-v2) plus a model of solvation, 3 runs (13 to 24 atoms): 21 to 1,442 s each on 16 vCPUs (AMD EPYC).", "relaxation of the lowest candidates by B3LYP-D4 in C-PCM water, in PySCF, 4 runs (3 to 15 atoms): 15 to 83 s each on 4 vCPUs (AMD EPYC).", "vibrations by B3LYP-D4 in C-PCM water, in PySCF, 2 runs (15 to 24 atoms): 125 to 399 s each on 16 vCPUs (AMD EPYC).", "relaxation of the lowest candidates by B3LYP-D4 in C-PCM water, in PySCF (24 atoms): 288 s on 8 vCPUs (Intel Xeon).", "search by a learned potential (OrbMol-v2) plus a model of solvation, 2 runs (3 to 5 atoms): 10 to 16 s each on 4 vCPUs (AMD EPYC).", "vibrations by B3LYP-D4 in C-PCM water, in PySCF, 3 runs (3 to 13 atoms): 7 to 368 s each on 4 vCPUs (AMD EPYC).", "def2-TZVPD single points in PySCF, in four functionals in SMD water, and in ωB97M-V also in C-PCM and a vacuum, 5 runs (3 to 24 atoms): 18 to 461 s each on 4 vCPUs (AMD EPYC)."]}